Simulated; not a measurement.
{"material": "amorphous In₆₂Ge₁₈Sn₁₃Zn₇ oxide", "family": "amorphous oxide semiconductors", "design": {"base": "In", "second": "Sn", "second_percent": 13, "third": "Zn", "third_percent": 7, "fourth": "Ge", "fourth_percent": 18}, "nominal_atomic_percent": {"Ge": 6.87, "In": 23.66, "O": 61.83, "Sn": 4.96, "Zn": 2.67}, "method": "One cell of this glass, which learned potentials quenched from the melt and DFT then relaxed. One cell's values scatter about the glass's. Springs kept the hot anions from pairing. So fast a quench leaves more disorder than a real glass has, and the composition may really crystallise or unmix. VASP then calculated the cells in r²SCAN+rVV10 at one k-point, without spin. A cell counts as relaxed if no force is over 0.15 eV/Å. A learned potential proposes how the ions follow a strain or a field, and directions in which it slides are pinned. That can leave one cell's modulus a fifth too high. The moduli are Voigt's averages, an upper bound. Neighbours are counted within 1.32 times the cation's usual distance to its three nearest anions, and their means are over the cations. The mean bond length averages each kind of bond's median. The formation energy is from the elements' crystals and molecules, whose runs had their own cutoff and k-meshes, with no correction. The electrons' responses are plain r²SCAN's. ε∞ is from our DFT code, by perturbation theory on a 3×3×3 mesh, with the cells as VASP had relaxed them. The ions' part of κ is VASP's, with Born charges from a finite field at one k-point. The spectrum is VASP's, of independent electrons on a 3×3×3 mesh, with the empty bands raised by HSE06's shift. Tauc's line is fitted where α is 30,000 to 200,000 per cm, and no gap is given where it ends well below the cells' lowest transitions. The index is at 633 nm, from our DFT code's ε∞, with that spectrum's dispersion.", "check_against_measurements": {"summary": "Against measurements on dense films and bulk glasses of oxides and oxynitrides, this method's mean error, and its root-mean-square error in a change, were: density 1% low and 5% (45 cases); Young's modulus 18% low and 21% (29 cases); index 1% high and 3% (34 cases); dielectric constant κ 3% low and 37% (76 cases); Tauc gap 13% low and 23% (31 cases, and 1 with no value). Over amorphous materials of all sorts, they were 1% high and 2% for 50 bond lengths, and 1% high and 13% for 53 coordination numbers. No formation energy or thermal conductivity was compared. Those cases had ε∞ from VASP's finite field at one k-point, so the index and κ with our DFT code's ε∞ haven't been compared with measurements.", "properties": {"density": {"bar": "met", "least_change_taken_as_resolved": "12%"}, "Young's modulus": {"bar": "missed, with an error in a change of 21% (23% among films), against a bar of 11% and 64% for predicting no change", "least_change_taken_as_resolved": "26%"}, "refractive index": {"bar": "missed, with an error in a change of 4.1% among films, against a bar of 3.5% and 19% for predicting no change", "least_change_taken_as_resolved": "7%"}, "dielectric constant κ": {"bar": "missed, with an error in a change of 37% (45% among films), against a bar of 15% and 90% for predicting no change", "least_change_taken_as_resolved": "57%"}, "mean bond length": {"bar": "missed, with an error in a change of 2.7% among films, against a bar of 2% and 22% for predicting no change", "least_change_taken_as_resolved": "4%"}, "mean coordination number": {"bar": "missed, with an error in a change of 13% (15% among films), against a bar of 10% and 69% for predicting no change", "least_change_taken_as_resolved": "17%"}}}, "atoms_in_the_cell": {"Ge": 7, "In": 24, "O": 63, "Sn": 5, "Zn": 3}, "density_g_per_cm3": 6.458, "youngs_modulus_gpa": 108.871, "mean_coordination": 5.231, "mean_bond_length_angstrom": 2.08, "formation_energy_ev_per_atom": -1.771, "static_dielectric_constant": 17.008, "refractive_index": 2.119, "bulk_modulus_gpa": 112.923, "shear_modulus_gpa": 40.644, "electronic_dielectric_constant": 4.262, "hse06_gap_between_levels_at_gamma_ev": 2.515, "failures": [], "structure_from_the_learned_potential": {"cubic_cell_side_angstrom": 10.939, "positions_angstrom": {"Ge": [[7.501, 5.204, 10.611], [9.017, 4.853, 3.854], [1.327, 1.804, 10.791], [1.277, 8.885, 6.18], [8.946, 7.711, 5.522], [5.735, 4.572, 3.194], [6.553, 2.639, 7.448]], "In": [[9.604, 4.505, 6.978], [0.142, 9.891, 9.156], [6.455, 5.914, 7.551], [9.004, 1.93, 9.51], [3.295, 0.673, 8.242], [1.091, 8.217, 0.834], [3.916, 8.499, 9.056], [7.774, 2.538, 1.597], [6.238, 10.815, 2.978], [10.894, 1.135, 6.944], [4.258, 5.777, 10.409], [8.27, 8.2, 9.069], [6.024, 7.638, 4.536], [9.663, 10.835, 1.181], [7.537, 10.37, 6.706], [3.25, 6.246, 5.88], [0.101, 2.448, 3.641], [7.791, 8.083, 1.8], [2.026, 3.804, 8.431], [10.62, 4.535, 0.807], [4.66, 2.738, 0.254], [2.207, 0.275, 3.03], [6.508, 10.776, 10.201], [2.698, 4.62, 2.73]], "O": [[10.534, 1.559, 0.188], [5.13, 6.205, 2.918], [2.183, 6.847, 2.146], [9.473, 0.137, 8.376], [0.187, 6.389, 10.894], [10.083, 5.875, 2.834], [9.046, 9.511, 5.584], [4.24, 0.952, 6.272], [5.437, 0.793, 0.947], [1.836, 8.425, 9.697], [10.914, 7.907, 5.347], [1.058, 3.471, 10.304], [9.336, 5.927, 5.413], [5.3, 6.259, 5.883], [5.068, 3.343, 6.949], [6.043, 3.611, 1.758], [7.349, 1.475, 6.371], [7.554, 4.135, 7.353], [0.313, 5.163, 7.936], [6.104, 9.739, 5.202], [4.217, 0.071, 3.593], [9.668, 3.567, 4.986], [8.01, 7.533, 3.958], [1.989, 7.501, 7.008], [3.599, 9.602, 7.282], [8.689, 3.846, 10.791], [6.85, 9.655, 8.45], [4.393, 10.431, 9.743], [5.947, 4.481, 10.159], [9.316, 3.527, 2.51], [7.245, 4.677, 4.093], [1.911, 2.004, 7.18], [3.545, 2.446, 9.454], [5.134, 6.893, 8.783], [2.555, 1.426, 1.095], [10.04, 2.737, 7.932], [4.307, 3.846, 3.999], [7.334, 1.552, 3.366], [7.635, 9.038, 10.888], [10.486, 9.366, 0.09], [2.612, 5.716, 9.147], [3.906, 8.108, 4.389], [1.839, 5.662, 4.411], [10.123, 1.006, 5.036], [0.042, 8.629, 2.72], [0.966, 3.698, 2.213], [2.016, 9.84, 4.882], [0.843, 10.179, 7.218], [4.228, 7.674, 0.288], [7.773, 7.555, 6.861], [2.737, 4.369, 6.511], [6.815, 1.852, 9.012], [10.268, 8.01, 8.444], [5.84, 8.772, 2.493], [2.732, 9.529, 1.69], [7.958, 6.133, 9.189], [7.679, 6.111, 1.144], [8.384, 10.0, 2.606], [1.568, 0.508, 9.589], [8.063, 0.981, 0.259], [3.617, 4.419, 0.915], [2.126, 2.097, 4.256], [0.137, 0.483, 2.71]], "Sn": [[0.859, 6.739, 8.966], [3.46, 2.714, 5.697], [0.619, 6.987, 3.611], [3.976, 7.933, 2.254], [4.074, 10.057, 5.376]], "Zn": [[8.401, 1.976, 4.861], [3.68, 10.788, 0.541], [9.963, 10.162, 3.943]]}}, "structure_relaxed_by_dft": {"cubic_cell_side_angstrom": 10.918, "positions_angstrom": {"Ge": [[7.481, 5.181, 10.594], [9.01, 4.847, 3.847], [1.329, 1.813, 10.767], [1.307, 8.884, 6.168], [8.945, 7.694, 5.518], [5.727, 4.564, 3.193], [6.526, 2.626, 7.443]], "In": [[9.585, 4.497, 6.973], [0.115, 9.875, 9.126], [6.429, 5.872, 7.531], [8.983, 1.924, 9.492], [3.276, 0.673, 8.228], [1.092, 8.21, 0.826], [3.907, 8.478, 9.027], [7.753, 2.522, 1.588], [6.249, 10.788, 2.976], [10.877, 1.148, 6.912], [4.251, 5.765, 10.395], [8.232, 8.167, 9.057], [6.03, 7.633, 4.551], [9.657, 10.814, 1.19], [7.574, 10.367, 6.734], [3.244, 6.237, 5.867], [0.098, 2.436, 3.626], [7.809, 8.059, 1.813], [2.01, 3.81, 8.41], [10.596, 4.533, 0.805], [4.629, 2.717, 0.263], [2.222, 0.283, 3.029], [6.492, 10.743, 10.186], [2.687, 4.606, 2.729]], "O": [[10.514, 1.555, 0.186], [5.105, 6.192, 2.917], [2.183, 6.84, 2.136], [9.407, 0.13, 8.326], [0.179, 6.387, 10.87], [10.076, 5.864, 2.812], [9.042, 9.489, 5.581], [4.253, 0.962, 6.271], [5.431, 0.785, 0.946], [1.827, 8.43, 9.676], [0.001, 7.91, 5.327], [1.04, 3.48, 10.279], [9.348, 5.916, 5.402], [5.292, 6.226, 5.858], [5.057, 3.368, 6.939], [6.024, 3.6, 1.752], [7.313, 1.474, 6.35], [7.55, 4.108, 7.35], [0.308, 5.162, 7.922], [6.117, 9.725, 5.216], [4.234, 0.093, 3.587], [9.665, 3.557, 4.985], [8.012, 7.509, 3.944], [1.984, 7.483, 7.008], [3.557, 9.578, 7.251], [8.671, 3.822, 10.766], [6.808, 9.619, 8.438], [4.377, 10.413, 9.711], [5.929, 4.454, 10.129], [9.292, 3.518, 2.507], [7.237, 4.674, 4.094], [1.91, 2.001, 7.155], [3.519, 2.444, 9.438], [5.132, 6.876, 8.762], [2.568, 1.422, 1.084], [10.042, 2.733, 7.933], [4.302, 3.823, 3.997], [7.292, 1.572, 3.369], [7.602, 8.995, 10.88], [10.446, 9.341, 0.08], [2.607, 5.72, 9.134], [3.899, 8.099, 4.393], [1.832, 5.652, 4.403], [10.09, 1.002, 5.021], [0.024, 8.621, 2.701], [0.965, 3.676, 2.194], [2.03, 9.85, 4.865], [0.826, 10.172, 7.197], [4.22, 7.669, 0.287], [7.742, 7.523, 6.835], [2.724, 4.369, 6.498], [6.789, 1.827, 9.004], [10.231, 7.994, 8.412], [5.844, 8.747, 2.497], [2.726, 9.514, 1.701], [7.953, 6.101, 9.167], [7.66, 6.082, 1.155], [8.366, 9.993, 2.613], [1.543, 0.511, 9.559], [8.049, 0.959, 0.258], [3.604, 4.409, 0.915], [2.126, 2.104, 4.245], [0.155, 0.486, 2.695]], "Sn": [[0.854, 6.739, 8.945], [3.457, 2.718, 5.687], [0.622, 6.982, 3.595], [3.978, 7.918, 2.256], [4.097, 10.055, 5.366]], "Zn": [[8.369, 1.995, 4.851], [3.682, 10.745, 0.539], [9.957, 10.145, 3.947]]}}, "run_times": ["r²SCAN response to a field in our DFT code, 4 runs (100 to 102 atoms): 29 to 34 s each on one H100."]}